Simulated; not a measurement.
{"formula": "Sc4Pt2ZnGa", "space_group": "R-3m", "property": "optical response and colour of a metal", "method": {"name": "r²SCAN", "program": "our DFT code", "known_error": "In our tests on 21 metals, its reflectance near 633 nm missed the measured one by 4 percentage points in the median, but by 19 to 28 in copper, TiN and AuAl₂, and in an earlier test by 38 in VN."}, "notes": ["The spectrum is that of independent particles, without local fields or spin–orbit coupling. The free electrons' damping isn't calculated, but taken as 0.1 eV. The transitions between bands are smeared by 0.1 eV, and their lifetimes, which would smooth peaks and dips, are left out.", "A reflectance is a flat surface's at normal incidence, and the colour is that of its mirror reflection in daylight. They and ε are means over polarisations. The film is free-standing and has that mean ε, and the sunlight is AM1.5G. The sphere is far smaller than the wavelength, and a value for a range is a mean over photon energy. The dip is the lowest clear local minimum from 390 to 750 nm, and its place is only rough.", "The lowest plasmon is taken as the first energy at which ε₁ rises through zero with an ε₂ under 2, or under 5 if that zero is sharp. The strongest peak of energy loss can lie far higher. Over 8 eV ε₁ often grazes zero, so the plasmon can be many eV wide, and another zero could have counted. Its energy hasn't been tested against measurement."], "structure": {"cell": {"a": 4.674, "c": 22.929}, "sites": [["Sc", "6c", 0, 0, 0.1246], ["Sc", "6c", 0, 0, 0.3746], ["Pt", "6c", 0, 0, 0.2509], ["Zn", "3a", 0, 0, 0], ["Ga", "3b", 0, 0, 0.5]], "relaxed_in": "r²SCAN", "starting_structure": "a calculated one from the Alexandria database"}, "values": {"unscreened_plasma_energy_of_free_electrons_eV": 4.39, "polarisation_of_plasmon_and_onset": "none, as they are those of the mean ε", "lowest_plasmon_eV": 13.46, "interband_onset_eV": null, "reflectance_percent": {"450 nm": 35, "550 nm": 31, "633 nm": 35, "650 nm": 39}, "permittivity_at_633_nm": {"ε1": -0.09, "ε2": 6.3}, "dip_in_reflectance": {"wavelength_nm": 580, "reflectance_percent": 30}, "interband_ε2": {"0.5 eV": 81, "0.75 eV": 49, "1 eV": 18, "1.25 eV": 11, "1.5 eV": 9.2, "2 eV": 6.1, "3 eV": 10, "5 eV": 12}, "plasmonic_quality_−ε1/ε2_at_633_nm": 0.01, "colour_CIELAB": {"L*": 63, "a*": 4, "b*": -4, "C*": 6}, "sunlight_absorbed_by_an_opaque_piece_percent": 45, "daylight_through_a_10_nm_film_percent": 50, "width_of_hyperbolic_range_eV": 0.0, "absorption_of_a_small_sphere_in_water_um2_per_um3": {"400 to 700 nm": 19, "700 to 1350 nm": 10}, "mean_interband_ε2_from_800_to_2500_nm": 30}, "ground_state": {"method": "r²SCAN", "program": "our DFT code", "energy_above_hull_meV_per_atom": 29, "magnetic_order": "none"}, "repeats": [{"of": "a metal's optical spectrum", "report": ["Where the record gives no value, any figure that this repeat has for it isn't a value either.", "Optical spectrum by independent particles, in VASP with r²SCAN, on the structure that r²SCAN relaxed in our DFT code, without local fields or spin–orbit coupling. It takes from our DFT code what the highest bands add to ε₁. The free electrons' damping isn't calculated, but taken as 0.1 eV. VASP smears the transitions by 0.2 eV, against 0.1 in our DFT code, so more of the lowest ones' absorption can show at 0.5 eV. VASP's usual k-meshes left some of the spectrum's values unsettled, so they are all from a denser run.", "The free electrons' plasma energy is 4.35 eV (4.3 across c and 4.4 along c). The mean ε₁ first rises through zero at 1.97 eV, but with an ε₂ of 6.6 that is too damped to count as a plasmon. The lowest zero that is sharp, or has little loss, is the plasmon at 13.43 eV.", "The transitions between bands give a mean ε₂ of 80 at 0.5 eV, 21 at 1 eV, 6.3 at 2 eV, 9.7 at 3 eV and 12 at 5 eV. Up to 8 eV, it has a peak of 14 at 4.4 eV. It is already over 1 at 0.3 eV, the lowest energy that is looked at, so no onset is given. A clear window, in which it stays under 1 just above the plasmon, is looked for only where the plasmon lies under 5 eV.", "At 633 nm (1.96 eV) the mean ε is −0.12 + 6.6i, so that −ε₁/ε₂ is 0.02, and a flat surface reflects 36%, as a mean over polarisations.", "It reflects 35% at 450 nm, 31% at 550 nm and 39% at 650 nm, with a dip to 31% at 569 nm. In daylight that is a lightness L* of 63, with a* = 4 (red is positive and green negative) and b* = −4 (yellow is positive and blue negative), for a chroma of 6.", "An opaque piece absorbs 45% of sunlight (AM1.5G), and a free film 10 nm thick, with its ε averaged over directions, would pass 50% of daylight.", "A sphere of it in water, far smaller than the wavelength, has a cross-section for absorption, in μm² for each μm³, of 19 from 400 to 700 nm and 9.9 from 700 to 1350 nm, as means over photon energy. Between 0.5 and 5 eV its most prominent peak is at 1.86 eV, where it is 27 and ε is −2.0 + 6.8i for the polarisation that absorbs most. By 5 eV it has risen further, to 43. The sphere's plasmon needs ε₁ near −3.5 and a small ε₂.", "From 800 to 2500 nm the transitions between bands give a mean ε₂ of 30. Within that range their ε₂ is 80 at 0.5 eV, 47 at 0.75 eV, 21 at 1 eV, 12 at 1.25 eV and 8.9 at 1.5 eV.", "Between 0.3 and 8 eV, ε₁ has opposite signs for two polarisations over no range that is 0.05 eV wide, so it isn't hyperbolic.", "These values are from the mean of the spectra on several k-meshes, whose plasma energies are 4.3, 4.3 and 4.5 eV. The scatter of the plasma energy between VASP's k-meshes moves the following too much for them to count, so they are set aside: plasmonic quality −ε₁/ε₂ at 633 nm, 0.02."]}], "notes_on_the_results": {"notes": ["The mean ε₁ first rises through zero at 1.96 eV, but with an ε₂ of 6.3 that is too damped to count as a plasmon. The lowest zero that is sharp, or has little loss, is the plasmon at 13.46 eV.", "Up to 8 eV, the mean ε₂ of the transitions between bands has a local peak of 14 at 4.4 eV. It is already over 1 at 0.3 eV, the lowest energy that is looked at, so no onset is given. A clear window, in which it stays under 1 just above the plasmon, is looked for only where the plasmon lies under 5 eV.", "Between 0.5 and 5 eV, a small sphere of it in water absorbs with its most prominent peak at 1.88 eV, where its cross-section for each volume is 28 μm² per μm³ and ε is −1.7 + 6.6i for the polarisation that absorbs most. By 5 eV that cross-section has risen further, to 41. The sphere's plasmon needs ε₁ near −3.5 and a small ε₂."]}, "run_times": {"this_property": ["Our DFT code, r²SCAN single point with independent-particle optics (8 atoms, 500 k-points, 127 bands, k·p interpolation between the k-points): 1.7 min on 4 vCPUs (AMD EPYC)."]}}